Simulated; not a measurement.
{"formula": "MnGe2F6", "space_group": "C2/c", "property": "magnetocrystalline anisotropy and orbital moments", "method": {"name": "r²SCAN with spin–orbit coupling, in the projected form, by second variation", "program": "dft", "known_error": "On insulators with first-row d³ or high-spin d⁵ ions in our tests, it missed the measured anisotropy by up to 0.35 meV per magnetic atom. On eight of those in the DFT code, second variation missed by up to 0.13 meV, which was half of that crystal's measured value, and gave the wrong sign for one with a tiny anisotropy. r²SCAN has no unique form for spins that can tilt. On 60 random magnets with small cells, in the DFT code but with older PAW data and coarser k-meshes, the spin–orbit part in its multicollinear form, which we trust less, differed from the projected form's by a median of 21%, and had the other sign for 6. In the projected form, second variation came within 10% of self-consistent runs for 56 of the 58 of those that had both."}, "notes": ["These values belong to the calculated collinear order, which may well not be the real one, and another order would have others.", "The anisotropy is for 0 K, and includes the dipolar energy.", "An element's sites are numbered as they come in the structure.", "The remaining notes are on the crystal's structure and ground state.", "In our tests on five chlorides and bromides, the gap in r²SCAN with a U was up to 1.5 eV too narrow. We have tested no fluoride, whose gap may be several eV too narrow.", "r²SCAN+U can choose the wrong magnetic order, or give one to a crystal that really has none."], "caution": "Some of these results are doubtful; see the notes after them.", "values": {"anisotropy_constant_MJ_per_m3": 0.05, "anisotropy_energy_meV_per_magnetic_atom": 0.042, "easy_axis": "[0.03 0 1]", "hard_axis": "[1 0 0.42]", "direction_is_clear_of_the_known_error": false, "spin_magnetisation_T": 0.43}, "structure": {"cell": {"a": 9.235, "b": 10.943, "c": 5.589, "beta": 107.5}, "sites": [["Mn", "4e", 0, 0.0833, 0.25], ["Ge", "8f", 0.1529, 0.3759, 0.138], ["F", "8f", 0.1189, 0.3574, 0.4438], ["F", "8f", 0.1249, 0.0662, 0.6338], ["F", "8f", 0.1455, 0.2032, 0.1234]], "relaxed_in": "r²SCAN+U (U = 1.7 eV on Mn)", "starting_structure": "a calculated one from the Alexandria database"}, "ground_state": {"method": "r²SCAN+U", "program": "dft", "energy_above_hull_meV_per_atom": 120, "magnetic_order": "ferromagnetic", "kind_of_order_is_decided_in_this_method": false}, "notes_on_the_results": {"notes": ["Spin–orbit coupling is added to the collinear state by second variation. In r²SCAN the spin moments within atomic spheres are Mn 4.26, F2 0.05 μB. This calculation leaves out the U, so its moments and gap differ from the ground state's. Without spin–orbit coupling, and on a rough k-mesh, the gap is about 3.6 eV.", "The easiest direction comes out as [0.03 0 1]. Spins along b cost 0.042 meV per magnetic atom more, and along [1 0 0.42], the hardest, 0.068. The barrier between the first two is K = 0.050 MJ/m³. K is less than semilocal functionals usually miss by in an insulator, so which direction is easier isn't settled.", "In meV per magnetic atom, the energy along b less that along [0.03 0 1] is made of −0.010 from spin–orbit coupling in second variation and +0.053 from the dipolar fields between the atoms (without a sample's shape). Half the change in each element's spin–orbit energy is Mn +0.000, Ge −0.005, F −0.005. That splits what two elements cause together equally between them, and would add up to the first part if second order were exact.", "Orbital moments projected on orthogonalised (Löwdin) atomic orbitals are all under 0.002 μB.", "The anisotropy field 2|K|/M would be 0.293 T and the hardness 0.58, but no field, magnetic hardness or energy product is given as a value, since K's sign isn't settled.", "The dipolar part is summed over the spin density of the run without spin–orbit coupling. It leaves out each atom's field on itself, taking an atom to be all the points that lie nearest to it. With touching spheres as the atoms, it would be +0.043 meV per magnetic atom, in place of +0.053.", "In its projected form, r²SCAN sees the spin density only along the direction that is being tested, so a tilt of the spins away from that direction has no exchange field.", "The finest k-mesh has 288 points, with a smearing of 0.05 eV. The directions are compared by their free energies at that smearing. The PAW data and the cutoff, of 627 eV, are the defaults of the DFT code.", "The remaining notes are on the crystal's structure and ground state.", "Another structure of this formula, one built by analogy with a form of MnGe₂O₆, in space group P2_1/c, lies 70 meV per atom below the crystal.", "The magnetic order is undecided, since the lowest states are too close to rank with confidence.", "The gap depends on the order: in r²SCAN+U and on the same k-points, another state, with opposed spins and no net moment, has a gap that is 0.18 eV wider."]}, "run_times": {"this_property": ["r²SCAN single point (18 atoms, 36 k-points, spin-polarised): 46 s on 4 vCPUs (Intel Xeon).", "NumPy and SciPy, dipolar sum over the spin density: 32 s on 4 vCPUs (Intel Xeon).", "r²SCAN single point with force-theorem magnetic anisotropy, continued from the converged state (18 atoms, 36 k-points, 288-point k-mesh for the non-self-consistent bands, spin-polarised): 6.1 min on 4 vCPUs (Intel Xeon).", "Together these used 30 vCPU-minutes."]}}